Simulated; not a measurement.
{"step": "Mo(cyclo[CCHCHCHCHCH])* → Mo* + cyclo[CCHCHCHCHCH]*", "covered_by": "C*, 8 in the cell, or 7.2 a nm²", "face": "Mo(321)", "about": "Part of a network of reactions for the thermal atomic layer deposition of Mo on itself. The slab was cut from the crystal at rev-vdW-DF2's lattice (a = 3.149 Å), and is 8.2 Å thick, with its lowest 45% of atoms held. It has narrow (110) terraces, between close-packed steps. In rev-vdW-DF2's tests of this slab with Cl, CO and an adatom, a finer k-mesh than the energies' moved an energy of adsorption by up to 0.02 eV (0.9%), a wider cell (where the site was the same) by 0.010 eV (0.5%), and more held layers by 0.007 eV (0.4%), where the percentages are of those energies' mean size.", "method": "Plane-wave PAW DFT in our DFT code. rev-vdW-DF2 made the structures and vibrations, from starts that learned potentials proposed, and r²SCAN+rVV10, optB88-vdW and RPBE are single points on those structures. optB88-vdW is close kin to rev-vdW-DF2, so their agreement shows little. RPBE has no dispersion, so it binds large fragments too weakly, to the slab and to each other. A star marks what is adsorbed. Energies are electronic, with no zero-point energy unless they say so. PET-MAD ran with D3 dispersion. The slab is Mo66, with its lowest 30 atoms held, in a cell of 1.11 nm² by 25 Å, with a dipole correction. Its k-mesh is 2×2 shifted for structures and 3×3 for energies, which are extrapolated from a Gaussian smearing of 0.2 eV. Each energy had a search for lower electronic states. rev-vdW-DF2's also tested for a magnet, and the other methods have spin only where it found one. In a bond or a structure the slab's atoms are marked (s) and the layer's (l), and z is from the slab's highest atom under the layer alone. Atoms count as bonded within 1.22 times the sum of their covalent radii plus 0.1 Å, and hollows of different stacking aren't told apart. Wavenumbers are with the slab held still, so by the reduced mass the stretch of a bond to one of its atoms is too low, by up to about half where that atom is much the lighter. The layer is held still too, so the stretch of a heavy atom's bond to one of its light atoms can be several times too low. The layer's copies are spectators, and whatever the equation names is added to them. Every structure has that same count, which stay whole on the slab but are arranged anew, and its energy is taken against the layer alone, as its own search arranged it, which needn't be the lowest way. What is added can squeeze the spectators into the rest of a small cell, which can cost more than on a wide face at this coverage. Only a metal atom that is added, bare or in a complex, may bond to spectators, and not if one of its ligands is their like. Any other bond to one counts as another species, and so as another step. Whether such a layer would form, or last at a process's temperature, isn't tested here. Each reactant and product is at its lowest found, in a cell of its own with the whole layer.", "the_layer_alone_in_rev-vdW-DF2": {"copies_by_their_bonds": {"C to 5 Mo": 6, "C to 4 Mo": 2}, "it_rebuilds_the_face": "It moves atoms of the slab by up to about 0.9 Å."}, "search": "The learned potential PET-MAD began 32 scans, tried tops in 80 further arrangements of the spectators, and refined the lowest. A further search put DFT's top on the clean face among the spectators. Another search began from a low pose of Mo(cyclo[CCHCHCHCHCH])* that DFT had relaxed. DFT tried only the lowest few paths, and a lower one may exist. Moves between sites, of the spectators too, are taken to be faster than the step.", "known_errors": ["Against 15 barriers of small molecules on Ru, Rh, Ir and NiAl, derived from measurements (three are those of functionals that match molecular beams, one of them RPBE), the mean absolute error was 0.41 eV (46% of the mean size) in rev-vdW-DF2, 0.50 (55%) in r²SCAN+rVV10, 0.35 (39%) in optB88-vdW and 0.16 (18%) in RPBE. On average rev-vdW-DF2 put the 7 from the gas 0.56 eV (77%) too low, the 5 splittings on the surface 0.29 eV (31%) too low and the 3 recombinations 0.28 eV (22%) too high. In rev-vdW-DF2, 29 differences between them of over 0.2 eV (0.87 on average) were 58% off, and 86% had the right sign. So rev-vdW-DF2 missed our pass mark (0.2 eV and 25%, with differences under 50% off and 85% right in sign). RPBE met it. Trends between faces are barely tested. No measured case had a halogen, a precursor or a large ligand, or was on Mo or a silicide.", "In all 26 whole reactions that were checked against tabulated enthalpies (of metal halides, carbonyls and RuO₄), all four methods put the way from the gaseous precursor to the film too far uphill, by a mean 1.6 to 1.9 eV a molecule (47% to 57% of the mean size). Their spread doesn't show this error, and how it's shared among the steps is unknown.", "That check is of clean faces. Among spectators only two values were checked, water's binding among O on Ru and CO's barrier to burning among O on Rh (with 0.44 of a layer, against the measured 0.5), and the mean absolute error was 0.18 eV (20% of the mean size) in rev-vdW-DF2, 0.33 (37%) in r²SCAN+rVV10, 0.18 (21%) in optB88-vdW and 0.27 (30%) in RPBE. These are too few for a pass.", "A lower arrangement may exist. A fragment that is no step's reactant has seldom had such a start.", "Of 161 random states and tops on covered faces, a search twice as long from another seed found one lower by over 0.1 eV for 29 (18%), by 1.12 eV at most, and only a higher one for 25. It found one for 1 of the 2 that had none.", "In 14 random cases with no spin in the narrower cells, VASP's r²SCAN+rVV10 gave the saddles' heights over their two ends within 0.008 eV of this program's on average (1.0% of their mean size), and 0.04 eV at worst."], "outcome": "The top is a saddle that was converged on DFT's forces, with a negative curvature along its mode. DFT relaxations from its two sides gave the structures before and after it. Those could stop at 0.05 eV/Å, so either may be a shelf and no true minimum.", "top_above_the_reactants_eV": {"covered": {"rev-vdW-DF2": 1.8, "r²SCAN+rVV10": 1.79, "optB88-vdW": 1.62, "RPBE": 1.37, "range": "0.43 eV, 26% of their mean size (0.18 eV without RPBE)"}, "clean": {"rev-vdW-DF2": 1.35, "r²SCAN+rVV10": 1.46, "optB88-vdW": 1.43, "RPBE": 1.55}}, "top_above_the_products_eV": {"covered": {"rev-vdW-DF2": 1.71, "r²SCAN+rVV10": 1.75, "optB88-vdW": 1.47, "RPBE": 1.24, "range": "0.51 eV, 33% of their mean size (0.28 eV without RPBE)"}, "clean": {"rev-vdW-DF2": 1.04, "r²SCAN+rVV10": 1.07, "optB88-vdW": 1.08, "RPBE": 1.16}}, "reaction_energy_eV": {"covered": {"rev-vdW-DF2": 0.09, "r²SCAN+rVV10": 0.03, "optB88-vdW": 0.15, "RPBE": 0.13, "range": "0.12 eV, of values near zero (0.12 eV without RPBE)", "signs": "too near zero to tell"}, "clean": {"rev-vdW-DF2": 0.31, "r²SCAN+rVV10": 0.39, "optB88-vdW": 0.35, "RPBE": 0.39}}, "rise_of_the_top_from_the_clean_face_eV": {"rev-vdW-DF2": -0.18, "r²SCAN+rVV10": -0.12, "optB88-vdW": -0.43, "RPBE": -0.58, "range": "0.46 eV, 140% of their mean size (0.31 eV without RPBE)", "signs": "agree"}, "rates": {"about": "By transition-state theory, at kT/h over the highest in free energy of the top and the two sides, with no tunnelling, diffusion or count of equivalent paths. Where two fragments meet, a constant is per site, and is to be multiplied by both coverages. The adsorbate's atoms vibrate harmonically on a rigid slab, with imaginary modes and those under 50 cm⁻¹ raised to that, which understates the entropy of what is loosely bound. They leave out the layer's own vibrations and the entropy of its arrangements.", "°C": [200, 300, 400], "forward": {"rev-vdW-DF2_zero_point_change_to_the_top_eV": 0.06, "rev-vdW-DF2_prefactor_over_the_top_at_300_°C_per_s": "5.7e+13", "log10_rate_constant_per_s": {"rev-vdW-DF2": [-6.1, -2.6, -0.2], "r²SCAN+rVV10": [-6.0, -2.5, -0.1], "optB88-vdW": [-4.2, -1.0, 1.2], "RPBE": [-1.5, 1.2, 3.1], "range": [4.6, 3.8, 3.3], "range_without_RPBE": [1.9, 1.6, 1.4]}}, "backward": {"rev-vdW-DF2_zero_point_change_to_the_top_eV": 0.03, "rev-vdW-DF2_prefactor_over_the_top_at_300_°C_per_s": "4.0e+13", "log10_rate_constant_per_s": {"rev-vdW-DF2": [-5.0, -1.7, 0.6], "r²SCAN+rVV10": [-5.5, -2.1, 0.3], "optB88-vdW": [-2.4, 0.4, 2.4], "RPBE": [0.0, 2.4, 4.1], "range": [5.5, 4.5, 3.8], "range_without_RPBE": [3.1, 2.5, 2.1]}}}, "in_rev-vdW-DF2": {"apart": {"Mo(cyclo[CCHCHCHCHCH])*": "Mo to 7 Mo; C to 3 Mo; C to 2 Mo (×2); C to 1 Mo (×2); Mo to a spectator's C", "Mo*": "Mo to 7 Mo; Mo to a spectator's C (×2)", "cyclo[CCHCHCHCHCH]*": "C to 3 Mo; C to 1 Mo (×3); C to 2 Mo (×2); H to 1 Mo"}, "along_the_path": {"before": {"eV_against_the_top_on_the_structures_mesh": -0.38, "parting_Mo1–C7_Å": 2.23, "bonded": "Mo to 5 Mo; C to 1 Mo (×2); C to 2 Mo; Mo to a spectator's C (×2)"}, "top": {"eV_against_the_top_on_the_structures_mesh": 0.0, "parting_Mo1–C7_Å": 2.52, "bonded": "Mo to 5 Mo; C to 1 Mo (×2); Mo to a spectator's C (×2)"}, "after": {"eV_against_the_top_on_the_structures_mesh": -0.32, "parting_Mo1–C7_Å": 4.48, "bonded": "Mo to 5 Mo; C to 2 Mo; Mo to a spectator's C (×2)"}}, "at_the_top": {"bonds_to_the_slab_Å": {"Mo1–Mo(s)": [2.8, 2.83, 2.84, 2.94, 3.13], "C2–Mo(s)": [2.1], "C3–Mo(s)": [2.41]}, "own_bonds_Å": {"C2–C3": 1.44, "C3–C5": 1.43, "Mo1–C7": 2.52, "C5–C7": 1.41, "C7–C9": 1.43, "C2–C11": 1.42, "C9–C11": 1.39}, "bader_charge_e": 0.18, "bader_charges_e": {"Mo1": 0.81, "C2": -0.38, "C3": -0.14, "C5": -0.08, "C7": -0.16, "C9": -0.03, "C11": -0.03}, "work_function_eV": {"the_layer_alone": 4.57, "with_it": 3.95}, "wavenumbers_cm-1": "37i 44 90 109 151 183 208 260 290 385 409 565 580 650 682 723 795 860 897 924 960 975 1015 1119 1129 1236 1286 1362 1393 1442 1468 3000 3022 3044 3069 3076", "to_the_nearest_spectators_Å": ["Mo1–C(l) 1.95", "Mo1–C(l) 2.00", "H12–C(l) 2.80"], "structure_Å": "Mo1 0.00 0.00 0.91; C2 -3.49 2.02 1.69; C3 -3.28 0.73 2.30; H4 -4.12 0.05 2.45; C5 -2.01 0.37 2.83; H6 -1.90 -0.59 3.34; C7 -0.96 1.31 2.83; H8 -0.04 1.10 3.39; C9 -1.21 2.64 2.37; H10 -0.42 3.38 2.43; C11 -2.45 2.98 1.83; H12 -2.61 3.99 1.44; Mo(s) -0.25 -0.45 -1.85; Mo(s) 0.33 2.08 -0.99; Mo(s) 2.39 0.41 -0.77; Mo(s) -2.26 -1.21 -0.28; Mo(s) 0.07 -2.94 -0.15; Mo(s) -3.69 0.90 -0.07; C(l) -1.30 0.81 -0.31; C(l) 1.24 -1.18 -0.13; C(l) -4.81 4.47 -0.22"}}, "doubts": ["Some of these results are doubtful; see the notes after them."], "notes_on_the_results": {"doubts": ["Mo(cyclo[CCHCHCHCHCH])*, with the layer, moves an atom of the slab by about 1.76 Å, so it doesn't simply lie on the face as that was cut.", "Mo(cyclo[CCHCHCHCHCH])* on the clean face has a ring that lies on the slab, and holds its Mo by only one carbon, so it's well on the way to splitting.", "Mo*, with the layer, moves an atom of the slab by about 1.14 Å, so it doesn't simply lie on the face as that was cut.", "cyclo[CCHCHCHCHCH]*, with the layer, moves an atom of the slab by about 1.08 Å, so it doesn't simply lie on the face as that was cut.", "The top, with the layer, moves an atom of the slab by about 0.89 Å, so it doesn't simply lie on the face as that was cut."]}, "run_times": ["a search for a fragment's layers with the learned potential PET-MAD (84 atoms): 1,923 s on 16 vCPUs (AMD EPYC).", "anneals by molecular dynamics, and relaxations with a learned potential, and not DFT (74 atoms): 122 s on one shared H100.", "relaxations with a learned potential, and not DFT (74 atoms): 1 s on one shared H100.", "rev-vdW-DF2 relaxation of a slab in our DFT code, 5 runs (74 atoms): 78 to 173 s each on 16 vCPUs (AMD EPYC).", "rev-vdW-DF2 single point on a slab in our DFT code, with a search for lower electronic states, 4 runs (74 to 86 atoms): 202 to 559 s each on 16 vCPUs (AMD EPYC, Intel Xeon).", "a search for a fragment's poses with the learned potential PET-MAD (78 atoms): 725 s on 16 vCPUs (Intel Xeon).", "a search for a step's saddles with the learned potential PET-MAD, 4 runs (78 to 86 atoms): 479 to 1,939 s each on 16 vCPUs (AMD EPYC, Intel Xeon).", "a search for a fragment's poses among spectators with the learned potential PET-MAD (86 atoms): 485 s on 16 vCPUs (AMD EPYC).", "rev-vdW-DF2 search for a saddle and its ends in our DFT code, with the learned potential PET-MAD choosing the steps, 4 runs (86 atoms): 575 to 1,974 s each on 16 vCPUs (AMD EPYC, Intel Xeon).", "r²SCAN+rVV10 single point on a slab in our DFT code, with a search for lower electronic states, 2 runs (74 to 86 atoms): 235 to 272 s each on 16 vCPUs (AMD EPYC, Intel Xeon).", "optB88-vdW single point on a slab in our DFT code, with a search for lower electronic states, 2 runs (74 to 86 atoms): 91 to 102 s each on 16 vCPUs (Intel Xeon).", "RPBE single point on a slab in our DFT code, with a search for lower electronic states, 2 runs (74 to 86 atoms): 45 to 51 s each on 16 vCPUs (AMD EPYC).", "rev-vdW-DF2 relaxation of a held top in our DFT code, with the learned potential PET-MAD choosing the steps (86 atoms): 144 s on 16 vCPUs (Intel Xeon).", "rev-vdW-DF2 force constants of an adsorbate by finite differences in our DFT code, 2 runs (86 atoms): 550 to 1,299 s each on 16 vCPUs (AMD EPYC, Intel Xeon)."]}